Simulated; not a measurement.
{"formula": "La3Re2O9", "space_group": "P-1", "property": "orbital make-up of the electronic states", "method": {"name": "r²SCAN, with Löwdin's projections of the states", "program": "our DFT code", "known_error": "In our tests on 61 crystals, our DFT code and VASP agreed within 0.05 eV on a centre and 1 point on a share nine times in ten, but another choice of orbitals often changes a share by 10 to 60% of itself, and typically moves a centre by 0.1 eV, or by 0.3 for an early metal's d and 0.7 for a metal's p."}, "notes": ["Our DFT code projects the states on free atoms' orbitals, made orthogonal by Löwdin's method, and our own script averages over energy, so counts and shares are approximate.", "A shell's centre is the mean energy of the middle 80% of its filled states, over all its element's atoms, and its marks are the means around their 10% and 90% points. Its count includes its share of the bonds, so a formally empty shell has one too.", "What a shell has below the lowest energy that is counted, as in the 2s bands of N, O and F, is left out, so its count can be short.", "Energies are from the valence-band top, and states are counted down to −12 eV. A shell may have gaps between its marks, so its centre is a mean and needn't be a level. Weight in a distant band can pull a mark far out, and the centre too.", "The shares of the highest filled and the lowest empty state are means over any states that are degenerate with them. Those within 0.3 eV can differ, since a flatter band nearby can outweigh that state.", "The rest of the states lies in shells that aren't named, such as most elements' outer s, or in no orbital, as between the atoms. Most metals' empty p shells aren't projected on, so their neighbours' counts and shares take in part of that weight.", "The d shell of La is wide enough to take in part of the neighbours' states, so its weight in the filled states can be too high.", "The f shell of La is empty in the free atom, so its count is mixed in from other states, and its weight in the filled states depends much on the projection.", "These states are calculated without spin–orbit coupling, which would split Re 5d."], "caution": "The crystal's structure or ground state is in some doubt; see the notes after the results.", "values": {"filled_shells": {"La 5d": {"electrons_per_atom": 1.1, "centre_eV": -4.75, "lower_mark_eV": -6.7, "upper_mark_eV": -2.5}, "La 4f": {"electrons_per_atom": 0.2, "centre_eV": -3.61, "lower_mark_eV": -5.8, "upper_mark_eV": -1.7}, "Re 5d": {"electrons_per_atom": 4.5, "centre_eV": -5.16, "lower_mark_eV": -7.0, "upper_mark_eV": -0.9}, "O 2p": {"electrons_per_atom": 4.8, "centre_eV": -4.23, "lower_mark_eV": -6.6, "upper_mark_eV": -2.3}}, "shares_within_0.3_eV_of_the_valence_band_top_percent": {"Re 5d": 50, "O 2p": 38, "La 5d": 6, "La 4f": 2, "the rest": 3}, "shares_within_0.3_eV_of_the_conduction_band_bottom_percent": {"Re 5d": 60, "O 2p": 28, "La 5d": 7, "La 4f": 2, "the rest": 3}, "shares_of_the_highest_filled_state_percent": {"Re 5d": 51, "O 2p": 39, "La 5d": 4, "La 4f": 2, "the rest": 4}, "shares_of_the_lowest_empty_state_percent": {"Re 5d": 60, "O 2p": 25, "La 5d": 10, "La 4f": 1, "the rest": 3}}, "structure": {"cell": {"a": 5.674, "b": 6.87, "c": 11.158, "alpha": 77.57, "beta": 75.65, "gamma": 69.14}, "sites": [["La", "2i", 0.0043, 0.2229, 0.2691], ["La", "2i", 0.2244, 0.1632, 0.8824], ["La", "2i", 0.2819, 0.5944, 0.3811], ["Re", "2i", 0.3574, 0.1211, 0.5701], ["Re", "2i", 0.49, 0.6103, 0.9096], ["O", "2i", 0.068, 0.1145, 0.7099], ["O", "2i", 0.1175, 0.2518, 0.4608], ["O", "2i", 0.1476, 0.8103, 0.9356], ["O", "2i", 0.1806, 0.5098, 0.1884], ["O", "2i", 0.3029, 0.4152, 0.5904], ["O", "2i", 0.3602, 0.4797, 0.8162], ["O", "2i", 0.3723, 0.8221, 0.576], ["O", "2i", 0.3885, 0.1725, 0.0727], ["O", "2i", 0.416, 0.9402, 0.3144]], "relaxed_in": "r²SCAN", "starting_structure": "a measured one from the Crystallography Open Database"}, "ground_state": {"method": "r²SCAN", "program": "our DFT code", "energy_above_hull_meV_per_atom": 0, "magnetic_order": "none"}, "notes_on_the_results": {"notes": ["The remaining notes are on the crystal's structure and ground state.", "In r²SCAN, a gap as narrow as this crystal's is often half the real one, or less."]}, "run_times": {"this_property": ["Our DFT code, r²SCAN single point with density of states (28 atoms, 90 k-points, 594-point k-mesh for the density of states): 2.0 min on 16 vCPUs (AMD EPYC)."]}}